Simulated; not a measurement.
{"formula": "NaScS2", "space_group": "R-3m", "property": "spin–orbit splittings at the band edges", "method": {"name": "r²SCAN with spin–orbit coupling", "program": "dft", "known_error": "In our tests on 11 semiconductors with no atom heavier than tellurium, r²SCAN's split-off energies were typically 5% under the measured ones (in Carrier and Wei, arXiv:cond-mat/0403409), while its gaps are usually too narrow, and its spin splittings have had only one test against measurement (Sakano et al., arXiv:1205.3005)."}, "notes": ["The bands, and so the gap, were made self-consistent with spin–orbit coupling, with no atom moved.", "The crystal has an inversion, which with time reversal keeps every level twofold, so no band's spins are split.", "Coordinates of k are in the reciprocal axes of the conventional cell.", "The remaining notes are on the crystal's structure and ground state.", "The gap in r²SCAN is typically 20 to 30% too narrow, by our tests."], "structure": {"cell": {"a": 3.76, "c": 19.697}, "sites": [["Na", "3a", 0, 0, 0], ["Sc", "3b", 0, 0, 0.5], ["S", "6c", 0, 0, 0.2391]], "relaxed_in": "r²SCAN", "starting_structure": "a calculated one from the Materials Project"}, "values": {"r²SCAN_gap_without_the_coupling_eV": 2.06, "r²SCAN_gap_with_the_coupling_eV": 2.03, "valence_top_at": "Γ", "conduction_bottom_at": "zone-boundary point k = (0, 0.5, 1)", "valence_spin_splitting_meV": 0, "valence_spin_splitting_coefficient_α_eV_Å": 0, "conduction_spin_splitting_meV": 0, "conduction_spin_splitting_coefficient_α_eV_Å": 0}, "ground_state": {"method": "r²SCAN", "program": "dft", "energy_above_hull_meV_per_atom": 0, "magnetic_order": "none"}, "notes_on_the_results": {"notes": ["Without the coupling, neither edge is a threefold level that lies clear of the other bands, so no split-off energy is given."]}, "run_times": {"this_property": ["r²SCAN+SOC single point with band energies (4 atoms, 108 k-points, with a search for the band edges over many further k-points): 6 s on 4 vCPUs (AMD EPYC)."]}}